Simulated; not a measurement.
{"formula": "In2BiAs", "space_group": "I-42d", "property": "shifts of the vibrations at Γ with pressure", "method": {"name": "harmonic modes at Γ, from force constants by displacements in r²SCAN+rVV10, in cells with 2% less and more volume, with the shape and atoms relaxed", "program": "The DFT code, with our own scripts for the modes and their slopes", "known_error": "In our only test on a metal, Sb, the slope was nearly twice the measured one, while in 14 insulators without moments, half of 62 measured slopes, all under 10 cm⁻¹ per GPa, were met within 0.4."}, "notes": ["A Grüneisen parameter is −d ln ν/d ln V, and a slope is that times the frequency over the bulk modulus, both at zero pressure and 0 K.", "Under 50 cm⁻¹ neither a Grüneisen parameter nor a slope counts as a value, since a small error in the forces can change them much.", "In our tests, two codes' Grüneisen parameters differed by up to 0.15 for lines above 170 cm⁻¹, and mostly by up to 0.4 for those from 90 to 150, and none under 90 was compared. For a line near 90 cm⁻¹ that pressure softens fast, they were −5.9 and −4.4.", "In our tests on 20 non-magnetic metals in r²SCAN, 1.5 times the k-points along each axis changed the highest line's Grüneisen parameter by 3% or less in 18, and by 10 and 14% in the other two.", "The k-points can move a metal's low modes far: in our tests a denser mesh raised one by half in one metal, and made a large imaginary one real in another.", "The vibrations are calculated without spin–orbit coupling, which can shift them with such heavy atoms."], "caution": "Some of these results are doubtful; see the notes after them.", "values": {"highest_mode_slope_cm-1_per_GPa": 7.1, "highest_mode_gruneisen_parameter": 1.6, "least_gruneisen_parameter_of_modes_from_50_cm-1": -1.1, "modes": [{"frequency_cm-1": 31, "symmetry": "E", "allowed_in": "Raman and infrared", "gruneisen_parameter": null, "slope_cm-1_per_GPa": null, "kinetic_energy_and_motion": "In 48%, Bi 47%"}, {"frequency_cm-1": 51, "symmetry": "E", "allowed_in": "Raman and infrared", "gruneisen_parameter": -1.1, "slope_cm-1_per_GPa": -1.2, "kinetic_energy_and_motion": "In 67%, As 24%"}, {"frequency_cm-1": 52, "symmetry": "B1", "allowed_in": "Raman", "gruneisen_parameter": -0.6, "slope_cm-1_per_GPa": -0.7, "kinetic_energy_and_motion": "Bi 51%, In 43%"}, {"frequency_cm-1": 55, "symmetry": "B2", "allowed_in": "Raman and infrared", "gruneisen_parameter": -0.8, "slope_cm-1_per_GPa": -0.9, "kinetic_energy_and_motion": "In 56%, Bi 23%, As 21%"}, {"frequency_cm-1": 125, "symmetry": "E", "allowed_in": "Raman and infrared", "gruneisen_parameter": 1.4, "slope_cm-1_per_GPa": 3.7, "kinetic_energy_and_motion": "Bi 54%, In 24%, As 21%"}, {"frequency_cm-1": 132, "symmetry": "B1", "allowed_in": "Raman", "gruneisen_parameter": 1.3, "slope_cm-1_per_GPa": 3.7, "kinetic_energy_and_motion": "Bi 48%, In 39%"}, {"frequency_cm-1": 135, "symmetry": "A1", "allowed_in": "Raman", "gruneisen_parameter": 1.3, "slope_cm-1_per_GPa": 3.5, "kinetic_energy_and_motion": "In 100%"}, {"frequency_cm-1": 135, "symmetry": "A2", "allowed_in": "neither Raman nor infrared", "gruneisen_parameter": 1.2, "slope_cm-1_per_GPa": 3.3, "kinetic_energy_and_motion": "In 100%"}, {"frequency_cm-1": 148, "symmetry": "E", "allowed_in": "Raman and infrared", "gruneisen_parameter": 1.6, "slope_cm-1_per_GPa": 4.8, "kinetic_energy_and_motion": "In 54%, Bi 46%"}, {"frequency_cm-1": 148, "symmetry": "B2", "allowed_in": "Raman and infrared", "gruneisen_parameter": 1.4, "slope_cm-1_per_GPa": 4.3, "kinetic_energy_and_motion": "In 64%, Bi 36%"}, {"frequency_cm-1": 156, "symmetry": "A2", "allowed_in": "neither Raman nor infrared", "gruneisen_parameter": 1.2, "slope_cm-1_per_GPa": 4.1, "kinetic_energy_and_motion": "In 100%"}, {"frequency_cm-1": 190, "symmetry": "E", "allowed_in": "Raman and infrared", "gruneisen_parameter": 1.5, "slope_cm-1_per_GPa": 6.0, "kinetic_energy_and_motion": "As 68%, In 30%; stretches In–As"}, {"frequency_cm-1": 198, "symmetry": "B1", "allowed_in": "Raman", "gruneisen_parameter": 1.65, "slope_cm-1_per_GPa": 6.8, "kinetic_energy_and_motion": "As 81%, In 18%; stretches In–As"}, {"frequency_cm-1": 210, "symmetry": "B2", "allowed_in": "Raman and infrared", "gruneisen_parameter": 1.67, "slope_cm-1_per_GPa": 7.3, "kinetic_energy_and_motion": "As 65%, In 35%; stretches In–As"}, {"frequency_cm-1": 212, "symmetry": "E", "allowed_in": "Raman and infrared", "gruneisen_parameter": 1.6, "slope_cm-1_per_GPa": 7.1, "kinetic_energy_and_motion": "As 68%, In 32%; stretches In–As"}], "bulk_modulus_GPa": 48, "percent_change_of_axes_for_1_percent_of_volume": {"a": 0.33, "c": 0.33}}, "structure": {"cell": {"a": 6.406, "c": 12.705}, "sites": [["In", "8d", 0.2818, 0.25, 0.125], ["Bi", "4a", 0, 0, 0], ["As", "4b", 0, 0, 0.5]], "relaxed_in": "r²SCAN+rVV10", "starting_structure": "a calculated one from the Alexandria database"}, "ground_state": {"method": "r²SCAN+rVV10", "program": "dft", "energy_above_hull_meV_per_atom": 20, "magnetic_order": "none"}, "notes_on_the_results": {"notes": ["If it's really a metal, free electrons largely hide the infrared lines.", "A separate calculation of its harmonic spectrum, by frozen waves, found no imaginary mode at its own wavevectors.", "The remaining notes are on the crystal's structure and ground state.", "The ground state's bands, in r²SCAN+rVV10, touch or overlap only slightly, and that functional can close a real gap."]}, "run_times": {"this_property": ["r²SCAN+rVV10 relaxation in a fixed cell, 5 runs (8 atoms, 147 k-points): from 5 s to 12 s (both of those: 1 step) on 16 vCPUs, summing to 44 s.", "r²SCAN+rVV10 finite-difference Γ-point phonons with their ground state, 3 runs (8 atoms, 392 k-points): 4.5 to 8.4 min each on 16 vCPUs, summing to 20 min.", "Together these used 5.5 vCPU-hours."]}}